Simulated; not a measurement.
{"series": "XPS shifts: added H atoms in amorphous In–Ga–Zn oxides with In:Ga = 3:1", "what_changes": "Zn's share of the cations, and the rate of cooling where the members' names differ in it", "about": "These values are gathered from the members' own records, and the series may have further members that aren't given here. A pair of members is compared in the methods that have both. The methods disagree on it if two put it in opposite orders, each by more than any stated margin, and it's otherwise too close to tell if one is within that margin. Signs are counted likewise. A percentage is null where the mean size is within the margin. Agreement between methods doesn't show that they're right.", "quantities": [{"quantity": "the mean over a film of the Ga 2p shift of a metal with a share of the trapped electrons at charge −1 (with two electrons trapped on metals), with the hole, in eV", "methods_and_checks": ["Plane-wave PAW DFT in VASP 6.6.1, with the potentials In_d, Ga_d_GW, Zn, O and H, at 450 eV, in a periodic amorphous cell of about 72 metal atoms, made self-consistent at the one k-point (¼, ¼, ¼). Each run begins with a rough one in PBEsol, which in a charged cell gives a BRMIX warning, as it starts from neutral atoms. Every run is a single point at a structure that r²SCAN relaxed in our DFT code, in a cell that a learned potential had quenched. A defect's structure is a minimum from a search about one site. It needn't be the lowest there, nor its charge the stable one. The cell has one defect for about 100 O, and a uniform background cancels any charge. Its O are matched to the perfect film's by the least movement, which also names any vacant site, and a distance from the defect is from the nearest of that site and its H. r²SCAN and LAK are meta-GGAs, and HSE06 is a screened hybrid. A shift is a core electron's binding energy, as XPS sees it, less its element's mean in the perfect cell. An initial-state shift has no hole, and is that of the depth of r²SCAN's 1s level, for the metals too. A shift with the hole comes from the cost in total energy of taking an electron from one atom's O 1s, In 3d, Ga 2p or Zn 2p shell and out of the cell, while the valence electrons relax, without spin, and the atoms and the other core electrons are held. That cost less the 1s level's depth is set against its mean over eight O, or two atoms of that metal, drawn at random from the perfect cell, and the difference is added to the initial-state shift. A defect's cell is aligned with the perfect one on the levels of the half of the atoms that lie furthest from the defect. The atoms described are any hydroxyl's O, the nearest metal to any H on metal and, where electrons are trapped, the nearby metal or pair of metals whose spheres gain most s electrons in r²SCAN. Beside an H, those must also match the metals that hold the electrons in our DFT code. If that leaves no O or no metal, the most changed one is added, which is that within 4 Å whose 1s level the defect moves most, up or down. In, Ga and Zn count as bonded to O within 2.65, 2.35 and 2.5 Å, and to H within 2.45, 2.2 and 2.25, and H to O within 1.3. An initial-state shift can have the wrong sign beside a defect: in our first 450 or so defects, r²SCAN's hole added 0.4 to 1.0 eV at a hydroxyl, and took 0.3 to 1.0 eV from a metal with trapped electrons, 0.2 ± 0.1 from a hydride's metal and 0.1 ± 0.2 from an O beside a vacancy. Beside a charged defect that was alone, with no free carriers, the shifts would be roughly 0.2 eV higher for each positive charge and lower for each negative one, which can be 100% of them, and that isn't added. The few drawn atoms leave the zero of the shifts with a hole unsure by about 0.04 eV, or 8% of a shift of 0.5 eV. In five defects' cells, a cutoff of 600 eV or four k-points moved r²SCAN's shifts by at most 0.01 eV, or 2% of their mean size. Between gases, such shifts were within about 5% of those of PySCF with all electrons, though each metal had only two or three gases. No larger cell was tried, and no second code has repeated a film. Against hydroxyls' measured O 1s shifts in eight crystalline hydroxides and oxyhydroxides, r²SCAN's were 14% (0.16 eV) off on average, mostly too small, which passes our bar of 25%. LAK's and HSE06's were 12% off. In amorphous InGaZnO₄, ZnGa₂O₄ and ZnAl₂O₄, seven separations of O 1s from a metal's line, less the same in that metal's own oxide, were 92% (0.23 eV) off in r²SCAN, which misses that bar, though the sources themselves scatter by 0.1 to 0.3 eV. The shifts of metal–metal bonds in GaSe and InSe had the right sign and were 33% too small, but are too few for a test. No shift at a vacancy or a hydride was checked. Sites with no such form, which can be most of them, give no value. Two sites that lead to one form count once, and a quantity is over those that have it in all its methods. The methods share their atoms, so they can agree on a difference that is only the sample's scatter."], "members": [{"member": "In:Ga:Zn = 3:1:0, cooled at 10 K/ps", "note": "Over 8 values, with a standard error of about 0.10. In 8, the form is of a sort that in HSE06 is almost never as stable as charge +1, except in Ga-rich films with no In. In 3, the form leaves a lasting rearrangement of the film. In 4, the form is shallow in r²SCAN, and may ionise in a larger cell. In 2, the form lies over another that a wider search found at its site. In 1, the form relaxes to another structure in HSE06.", "r²SCAN": -0.43, "LAK": -0.5, "HSE06": -0.5}, {"member": "In:Ga:Zn = 3:1:1, cooled at 10 K/ps", "note": "Over 9 values, with a standard error of about 0.07. In 9, the form is of a sort that in HSE06 is almost never as stable as charge +1, except in Ga-rich films with no In. In 5, the form is shallow in r²SCAN, and may ionise in a larger cell. In 6, the form leaves a lasting rearrangement of the film. In 4, the form lies over another that a wider search found at its site.", "r²SCAN": -0.62, "LAK": -0.67, "HSE06": -0.68}, {"member": "In:Ga:Zn = 3:1:2, cooled at 10 K/ps", "note": "Over 7 values, with a standard error of about 0.11. In 7, the form is of a sort that in HSE06 is almost never as stable as charge +1, except in Ga-rich films with no In. In 5, the form is shallow in r²SCAN, and may ionise in a larger cell. In 3, the form lies over another that a wider search found at its site. In 1, the form leaves a lasting rearrangement of the film.", "r²SCAN": -0.63, "LAK": -0.69, "HSE06": -0.72}], "agreement": {"margin": 0.16, "all methods": {"on_each_member's_sign": {"agree": 3, "disagree": 0}, "on_each_pair's_order": {"agree": 2, "disagree": 0, "too_close_to_tell": 1}}, "LAK against r²SCAN": {"on_each_member's_sign": {"agree": 3, "disagree": 0}, "on_each_pair's_order": {"agree": 2, "disagree": 0, "too_close_to_tell": 1}, "mean_difference": -0.06, "mean_absolute_difference_as_percent_of_the_mean_size": 10.7, "mean_absolute_difference_in_changes_between_members_as_percent_of_their_mean_size": null}, "HSE06 against r²SCAN": {"on_each_member's_sign": {"agree": 3, "disagree": 0}, "on_each_pair's_order": {"agree": 2, "disagree": 0, "too_close_to_tell": 1}, "mean_difference": -0.0733, "mean_absolute_difference_as_percent_of_the_mean_size": 13.1, "mean_absolute_difference_in_changes_between_members_as_percent_of_their_mean_size": null}}}, {"quantity": "the mean over a film of the Ga 2p shift of the most changed metal within 4 Å at charge +1, with the hole, in eV", "methods_and_checks": ["Plane-wave PAW DFT in VASP 6.6.1, with the potentials In_d, Ga_d_GW, Zn, O and H, at 450 eV, in a periodic amorphous cell of about 72 metal atoms, made self-consistent at the one k-point (¼, ¼, ¼). Each run begins with a rough one in PBEsol, which in a charged cell gives a BRMIX warning, as it starts from neutral atoms. Every run is a single point at a structure that r²SCAN relaxed in our DFT code, in a cell that a learned potential had quenched. A defect's structure is a minimum from a search about one site. It needn't be the lowest there, nor its charge the stable one. The cell has one defect for about 100 O, and a uniform background cancels any charge. Its O are matched to the perfect film's by the least movement, which also names any vacant site, and a distance from the defect is from the nearest of that site and its H. r²SCAN and LAK are meta-GGAs, and HSE06 is a screened hybrid. A shift is a core electron's binding energy, as XPS sees it, less its element's mean in the perfect cell. An initial-state shift has no hole, and is that of the depth of r²SCAN's 1s level, for the metals too. A shift with the hole comes from the cost in total energy of taking an electron from one atom's O 1s, In 3d, Ga 2p or Zn 2p shell and out of the cell, while the valence electrons relax, without spin, and the atoms and the other core electrons are held. That cost less the 1s level's depth is set against its mean over eight O, or two atoms of that metal, drawn at random from the perfect cell, and the difference is added to the initial-state shift. A defect's cell is aligned with the perfect one on the levels of the half of the atoms that lie furthest from the defect. The atoms described are any hydroxyl's O, the nearest metal to any H on metal and, where electrons are trapped, the nearby metal or pair of metals whose spheres gain most s electrons in r²SCAN. Beside an H, those must also match the metals that hold the electrons in our DFT code. If that leaves no O or no metal, the most changed one is added, which is that within 4 Å whose 1s level the defect moves most, up or down. In, Ga and Zn count as bonded to O within 2.65, 2.35 and 2.5 Å, and to H within 2.45, 2.2 and 2.25, and H to O within 1.3. An initial-state shift can have the wrong sign beside a defect: in our first 450 or so defects, r²SCAN's hole added 0.4 to 1.0 eV at a hydroxyl, and took 0.3 to 1.0 eV from a metal with trapped electrons, 0.2 ± 0.1 from a hydride's metal and 0.1 ± 0.2 from an O beside a vacancy. Beside a charged defect that was alone, with no free carriers, the shifts would be roughly 0.2 eV higher for each positive charge and lower for each negative one, which can be 100% of them, and that isn't added. The few drawn atoms leave the zero of the shifts with a hole unsure by about 0.04 eV, or 8% of a shift of 0.5 eV. In five defects' cells, a cutoff of 600 eV or four k-points moved r²SCAN's shifts by at most 0.01 eV, or 2% of their mean size. Between gases, such shifts were within about 5% of those of PySCF with all electrons, though each metal had only two or three gases. No larger cell was tried, and no second code has repeated a film. Against hydroxyls' measured O 1s shifts in eight crystalline hydroxides and oxyhydroxides, r²SCAN's were 14% (0.16 eV) off on average, mostly too small, which passes our bar of 25%. LAK's and HSE06's were 12% off. In amorphous InGaZnO₄, ZnGa₂O₄ and ZnAl₂O₄, seven separations of O 1s from a metal's line, less the same in that metal's own oxide, were 92% (0.23 eV) off in r²SCAN, which misses that bar, though the sources themselves scatter by 0.1 to 0.3 eV. The shifts of metal–metal bonds in GaSe and InSe had the right sign and were 33% too small, but are too few for a test. No shift at a vacancy or a hydride was checked. Sites with no such form, which can be most of them, give no value. Two sites that lead to one form count once, and a quantity is over those that have it in all its methods. The methods share their atoms, so they can agree on a difference that is only the sample's scatter."], "members": [{"member": "In:Ga:Zn = 3:1:0, cooled at 10 K/ps", "note": "Over 8 values, with a standard error of about 0.08. In 2, the form leaves a lasting rearrangement of the film. In 1, the form relaxes to another structure in HSE06.", "r²SCAN": 0.22, "LAK": 0.25}, {"member": "In:Ga:Zn = 3:1:1, cooled at 10 K/ps", "note": "Over 4 values, with a standard error of about 0.07. In 1, the form lies over another that a wider search found at its site.", "r²SCAN": 0.15, "LAK": 0.16, "HSE06": 0.15}, {"member": "In:Ga:Zn = 3:1:2, cooled at 10 K/ps", "note": "Over 7 values, with a standard error of about 0.14. In 1, the form leaves a lasting rearrangement of the film. In 1, the form lies over another that a wider search found at its site. In 1, the form relaxes to another structure in HSE06.", "r²SCAN": -0.01, "LAK": -0.01, "HSE06": -0.01}]}, {"quantity": "the mean over a film of the Ga 2p shift of the nearest metal to an H on metal at charge −1, with the hole, in eV", "methods_and_checks": ["Plane-wave PAW DFT in VASP 6.6.1, with the potentials In_d, Ga_d_GW, Zn, O and H, at 450 eV, in a periodic amorphous cell of about 72 metal atoms, made self-consistent at the one k-point (¼, ¼, ¼). Each run begins with a rough one in PBEsol, which in a charged cell gives a BRMIX warning, as it starts from neutral atoms. Every run is a single point at a structure that r²SCAN relaxed in our DFT code, in a cell that a learned potential had quenched. A defect's structure is a minimum from a search about one site. It needn't be the lowest there, nor its charge the stable one. The cell has one defect for about 100 O, and a uniform background cancels any charge. Its O are matched to the perfect film's by the least movement, which also names any vacant site, and a distance from the defect is from the nearest of that site and its H. r²SCAN and LAK are meta-GGAs, and HSE06 is a screened hybrid. A shift is a core electron's binding energy, as XPS sees it, less its element's mean in the perfect cell. An initial-state shift has no hole, and is that of the depth of r²SCAN's 1s level, for the metals too. A shift with the hole comes from the cost in total energy of taking an electron from one atom's O 1s, In 3d, Ga 2p or Zn 2p shell and out of the cell, while the valence electrons relax, without spin, and the atoms and the other core electrons are held. That cost less the 1s level's depth is set against its mean over eight O, or two atoms of that metal, drawn at random from the perfect cell, and the difference is added to the initial-state shift. A defect's cell is aligned with the perfect one on the levels of the half of the atoms that lie furthest from the defect. The atoms described are any hydroxyl's O, the nearest metal to any H on metal and, where electrons are trapped, the nearby metal or pair of metals whose spheres gain most s electrons in r²SCAN. Beside an H, those must also match the metals that hold the electrons in our DFT code. If that leaves no O or no metal, the most changed one is added, which is that within 4 Å whose 1s level the defect moves most, up or down. In, Ga and Zn count as bonded to O within 2.65, 2.35 and 2.5 Å, and to H within 2.45, 2.2 and 2.25, and H to O within 1.3. An initial-state shift can have the wrong sign beside a defect: in our first 450 or so defects, r²SCAN's hole added 0.4 to 1.0 eV at a hydroxyl, and took 0.3 to 1.0 eV from a metal with trapped electrons, 0.2 ± 0.1 from a hydride's metal and 0.1 ± 0.2 from an O beside a vacancy. Beside a charged defect that was alone, with no free carriers, the shifts would be roughly 0.2 eV higher for each positive charge and lower for each negative one, which can be 100% of them, and that isn't added. The few drawn atoms leave the zero of the shifts with a hole unsure by about 0.04 eV, or 8% of a shift of 0.5 eV. In five defects' cells, a cutoff of 600 eV or four k-points moved r²SCAN's shifts by at most 0.01 eV, or 2% of their mean size. Between gases, such shifts were within about 5% of those of PySCF with all electrons, though each metal had only two or three gases. No larger cell was tried, and no second code has repeated a film. Against hydroxyls' measured O 1s shifts in eight crystalline hydroxides and oxyhydroxides, r²SCAN's were 14% (0.16 eV) off on average, mostly too small, which passes our bar of 25%. LAK's and HSE06's were 12% off. In amorphous InGaZnO₄, ZnGa₂O₄ and ZnAl₂O₄, seven separations of O 1s from a metal's line, less the same in that metal's own oxide, were 92% (0.23 eV) off in r²SCAN, which misses that bar, though the sources themselves scatter by 0.1 to 0.3 eV. The shifts of metal–metal bonds in GaSe and InSe had the right sign and were 33% too small, but are too few for a test. No shift at a vacancy or a hydride was checked. Sites with no such form, which can be most of them, give no value. Two sites that lead to one form count once, and a quantity is over those that have it in all its methods. The methods share their atoms, so they can agree on a difference that is only the sample's scatter."], "members": [{"member": "In:Ga:Zn = 3:1:0, cooled at 10 K/ps", "note": "Over 8 values, with a standard error of about 0.08. In 4, the form leaves a lasting rearrangement of the film. In 8, the form is of a sort that usually isn't the lowest at this charge. In 2, the form lies over another that a wider search found at its site."}, {"member": "In:Ga:Zn = 3:1:2, cooled at 10 K/ps", "note": "Over 5 values, with a standard error of about 0.10. In 1, the form leaves a lasting rearrangement of the film. In 5, the form is of a sort that usually isn't the lowest at this charge. In 1, the form relaxes to another structure in HSE06.", "r²SCAN": -0.04, "LAK": -0.04, "HSE06": -0.05}]}, {"quantity": "the mean over a film of the In 3d shift of a metal with a share of the trapped electrons at charge −1 (with two electrons trapped on metals), with the hole, in eV", "methods_and_checks": ["Plane-wave PAW DFT in VASP 6.6.1, with the potentials In_d, Ga_d_GW, Zn, O and H, at 450 eV, in a periodic amorphous cell of about 72 metal atoms, made self-consistent at the one k-point (¼, ¼, ¼). Each run begins with a rough one in PBEsol, which in a charged cell gives a BRMIX warning, as it starts from neutral atoms. Every run is a single point at a structure that r²SCAN relaxed in our DFT code, in a cell that a learned potential had quenched. A defect's structure is a minimum from a search about one site. It needn't be the lowest there, nor its charge the stable one. The cell has one defect for about 100 O, and a uniform background cancels any charge. Its O are matched to the perfect film's by the least movement, which also names any vacant site, and a distance from the defect is from the nearest of that site and its H. r²SCAN and LAK are meta-GGAs, and HSE06 is a screened hybrid. A shift is a core electron's binding energy, as XPS sees it, less its element's mean in the perfect cell. An initial-state shift has no hole, and is that of the depth of r²SCAN's 1s level, for the metals too. A shift with the hole comes from the cost in total energy of taking an electron from one atom's O 1s, In 3d, Ga 2p or Zn 2p shell and out of the cell, while the valence electrons relax, without spin, and the atoms and the other core electrons are held. That cost less the 1s level's depth is set against its mean over eight O, or two atoms of that metal, drawn at random from the perfect cell, and the difference is added to the initial-state shift. A defect's cell is aligned with the perfect one on the levels of the half of the atoms that lie furthest from the defect. The atoms described are any hydroxyl's O, the nearest metal to any H on metal and, where electrons are trapped, the nearby metal or pair of metals whose spheres gain most s electrons in r²SCAN. Beside an H, those must also match the metals that hold the electrons in our DFT code. If that leaves no O or no metal, the most changed one is added, which is that within 4 Å whose 1s level the defect moves most, up or down. In, Ga and Zn count as bonded to O within 2.65, 2.35 and 2.5 Å, and to H within 2.45, 2.2 and 2.25, and H to O within 1.3. An initial-state shift can have the wrong sign beside a defect: in our first 450 or so defects, r²SCAN's hole added 0.4 to 1.0 eV at a hydroxyl, and took 0.3 to 1.0 eV from a metal with trapped electrons, 0.2 ± 0.1 from a hydride's metal and 0.1 ± 0.2 from an O beside a vacancy. Beside a charged defect that was alone, with no free carriers, the shifts would be roughly 0.2 eV higher for each positive charge and lower for each negative one, which can be 100% of them, and that isn't added. The few drawn atoms leave the zero of the shifts with a hole unsure by about 0.04 eV, or 8% of a shift of 0.5 eV. In five defects' cells, a cutoff of 600 eV or four k-points moved r²SCAN's shifts by at most 0.01 eV, or 2% of their mean size. Between gases, such shifts were within about 5% of those of PySCF with all electrons, though each metal had only two or three gases. No larger cell was tried, and no second code has repeated a film. Against hydroxyls' measured O 1s shifts in eight crystalline hydroxides and oxyhydroxides, r²SCAN's were 14% (0.16 eV) off on average, mostly too small, which passes our bar of 25%. LAK's and HSE06's were 12% off. In amorphous InGaZnO₄, ZnGa₂O₄ and ZnAl₂O₄, seven separations of O 1s from a metal's line, less the same in that metal's own oxide, were 92% (0.23 eV) off in r²SCAN, which misses that bar, though the sources themselves scatter by 0.1 to 0.3 eV. The shifts of metal–metal bonds in GaSe and InSe had the right sign and were 33% too small, but are too few for a test. No shift at a vacancy or a hydride was checked. Sites with no such form, which can be most of them, give no value. Two sites that lead to one form count once, and a quantity is over those that have it in all its methods. The methods share their atoms, so they can agree on a difference that is only the sample's scatter."], "members": [{"member": "In:Ga:Zn = 3:1:0, cooled at 10 K/ps", "note": "Over 48 values, with a standard error of about 0.04. In 32, the form is shallow in r²SCAN, and may ionise in a larger cell. In 48, the form is of a sort that in HSE06 is almost never as stable as charge +1, except in Ga-rich films with no In. In 25, the form leaves a lasting rearrangement of the film. In 2, the form relaxes to another structure in HSE06. In 4, the form lies over another that a wider search found at its site.", "HSE06": -0.48}, {"member": "In:Ga:Zn = 3:1:1, cooled at 10 K/ps", "note": "Over 38 values, with a standard error of about 0.04. In 38, the form is of a sort that in HSE06 is almost never as stable as charge +1, except in Ga-rich films with no In. In 20, the form is shallow in r²SCAN, and may ionise in a larger cell. In 22, the form leaves a lasting rearrangement of the film. In 11, the form lies over another that a wider search found at its site. In 1, the form relaxes to another structure in HSE06.", "r²SCAN": -0.35, "LAK": -0.38, "HSE06": -0.42}, {"member": "In:Ga:Zn = 3:1:2, cooled at 10 K/ps", "note": "Over 34 values, with a standard error of about 0.05. In 25, the form is shallow in r²SCAN, and may ionise in a larger cell. In 34, the form is of a sort that in HSE06 is almost never as stable as charge +1, except in Ga-rich films with no In. In 18, the form leaves a lasting rearrangement of the film. In 6, the form relaxes to another structure in HSE06.", "r²SCAN": -0.43, "HSE06": -0.51}]}, {"quantity": "the mean over a film of the In 3d shift of the most changed metal within 4 Å at charge +1, with the hole, in eV", "methods_and_checks": ["Plane-wave PAW DFT in VASP 6.6.1, with the potentials In_d, Ga_d_GW, Zn, O and H, at 450 eV, in a periodic amorphous cell of about 72 metal atoms, made self-consistent at the one k-point (¼, ¼, ¼). Each run begins with a rough one in PBEsol, which in a charged cell gives a BRMIX warning, as it starts from neutral atoms. Every run is a single point at a structure that r²SCAN relaxed in our DFT code, in a cell that a learned potential had quenched. A defect's structure is a minimum from a search about one site. It needn't be the lowest there, nor its charge the stable one. The cell has one defect for about 100 O, and a uniform background cancels any charge. Its O are matched to the perfect film's by the least movement, which also names any vacant site, and a distance from the defect is from the nearest of that site and its H. r²SCAN and LAK are meta-GGAs, and HSE06 is a screened hybrid. A shift is a core electron's binding energy, as XPS sees it, less its element's mean in the perfect cell. An initial-state shift has no hole, and is that of the depth of r²SCAN's 1s level, for the metals too. A shift with the hole comes from the cost in total energy of taking an electron from one atom's O 1s, In 3d, Ga 2p or Zn 2p shell and out of the cell, while the valence electrons relax, without spin, and the atoms and the other core electrons are held. That cost less the 1s level's depth is set against its mean over eight O, or two atoms of that metal, drawn at random from the perfect cell, and the difference is added to the initial-state shift. A defect's cell is aligned with the perfect one on the levels of the half of the atoms that lie furthest from the defect. The atoms described are any hydroxyl's O, the nearest metal to any H on metal and, where electrons are trapped, the nearby metal or pair of metals whose spheres gain most s electrons in r²SCAN. Beside an H, those must also match the metals that hold the electrons in our DFT code. If that leaves no O or no metal, the most changed one is added, which is that within 4 Å whose 1s level the defect moves most, up or down. In, Ga and Zn count as bonded to O within 2.65, 2.35 and 2.5 Å, and to H within 2.45, 2.2 and 2.25, and H to O within 1.3. An initial-state shift can have the wrong sign beside a defect: in our first 450 or so defects, r²SCAN's hole added 0.4 to 1.0 eV at a hydroxyl, and took 0.3 to 1.0 eV from a metal with trapped electrons, 0.2 ± 0.1 from a hydride's metal and 0.1 ± 0.2 from an O beside a vacancy. Beside a charged defect that was alone, with no free carriers, the shifts would be roughly 0.2 eV higher for each positive charge and lower for each negative one, which can be 100% of them, and that isn't added. The few drawn atoms leave the zero of the shifts with a hole unsure by about 0.04 eV, or 8% of a shift of 0.5 eV. In five defects' cells, a cutoff of 600 eV or four k-points moved r²SCAN's shifts by at most 0.01 eV, or 2% of their mean size. Between gases, such shifts were within about 5% of those of PySCF with all electrons, though each metal had only two or three gases. No larger cell was tried, and no second code has repeated a film. Against hydroxyls' measured O 1s shifts in eight crystalline hydroxides and oxyhydroxides, r²SCAN's were 14% (0.16 eV) off on average, mostly too small, which passes our bar of 25%. LAK's and HSE06's were 12% off. In amorphous InGaZnO₄, ZnGa₂O₄ and ZnAl₂O₄, seven separations of O 1s from a metal's line, less the same in that metal's own oxide, were 92% (0.23 eV) off in r²SCAN, which misses that bar, though the sources themselves scatter by 0.1 to 0.3 eV. The shifts of metal–metal bonds in GaSe and InSe had the right sign and were 33% too small, but are too few for a test. No shift at a vacancy or a hydride was checked. Sites with no such form, which can be most of them, give no value. Two sites that lead to one form count once, and a quantity is over those that have it in all its methods. The methods share their atoms, so they can agree on a difference that is only the sample's scatter."], "members": [{"member": "In:Ga:Zn = 3:1:0, cooled at 10 K/ps", "note": "Over 25 values, with a standard error of about 0.06. In 9, the form leaves a lasting rearrangement of the film. In 3, the form lies over another that a wider search found at its site.", "r²SCAN": 0.19, "LAK": 0.2, "HSE06": 0.19}, {"member": "In:Ga:Zn = 3:1:1, cooled at 10 K/ps", "note": "Over 22 values, with a standard error of about 0.06. In 4, the form leaves a lasting rearrangement of the film. In 1, the form lies over another that a wider search found at its site. In 1, the form relaxes to another structure in HSE06.", "r²SCAN": 0.22}, {"member": "In:Ga:Zn = 3:1:2, cooled at 10 K/ps", "note": "Over 11 values, with a standard error of about 0.08. In 1, the form leaves a lasting rearrangement of the film. In 1, the form relaxes to another structure in HSE06.", "r²SCAN": 0.14, "LAK": 0.15, "HSE06": 0.15}]}, {"quantity": "the mean over a film of the In 3d shift of the nearest metal to an H on metal at charge −1, with the hole, in eV", "methods_and_checks": ["Plane-wave PAW DFT in VASP 6.6.1, with the potentials In_d, Ga_d_GW, Zn, O and H, at 450 eV, in a periodic amorphous cell of about 72 metal atoms, made self-consistent at the one k-point (¼, ¼, ¼). Each run begins with a rough one in PBEsol, which in a charged cell gives a BRMIX warning, as it starts from neutral atoms. Every run is a single point at a structure that r²SCAN relaxed in our DFT code, in a cell that a learned potential had quenched. A defect's structure is a minimum from a search about one site. It needn't be the lowest there, nor its charge the stable one. The cell has one defect for about 100 O, and a uniform background cancels any charge. Its O are matched to the perfect film's by the least movement, which also names any vacant site, and a distance from the defect is from the nearest of that site and its H. r²SCAN and LAK are meta-GGAs, and HSE06 is a screened hybrid. A shift is a core electron's binding energy, as XPS sees it, less its element's mean in the perfect cell. An initial-state shift has no hole, and is that of the depth of r²SCAN's 1s level, for the metals too. A shift with the hole comes from the cost in total energy of taking an electron from one atom's O 1s, In 3d, Ga 2p or Zn 2p shell and out of the cell, while the valence electrons relax, without spin, and the atoms and the other core electrons are held. That cost less the 1s level's depth is set against its mean over eight O, or two atoms of that metal, drawn at random from the perfect cell, and the difference is added to the initial-state shift. A defect's cell is aligned with the perfect one on the levels of the half of the atoms that lie furthest from the defect. The atoms described are any hydroxyl's O, the nearest metal to any H on metal and, where electrons are trapped, the nearby metal or pair of metals whose spheres gain most s electrons in r²SCAN. Beside an H, those must also match the metals that hold the electrons in our DFT code. If that leaves no O or no metal, the most changed one is added, which is that within 4 Å whose 1s level the defect moves most, up or down. In, Ga and Zn count as bonded to O within 2.65, 2.35 and 2.5 Å, and to H within 2.45, 2.2 and 2.25, and H to O within 1.3. An initial-state shift can have the wrong sign beside a defect: in our first 450 or so defects, r²SCAN's hole added 0.4 to 1.0 eV at a hydroxyl, and took 0.3 to 1.0 eV from a metal with trapped electrons, 0.2 ± 0.1 from a hydride's metal and 0.1 ± 0.2 from an O beside a vacancy. Beside a charged defect that was alone, with no free carriers, the shifts would be roughly 0.2 eV higher for each positive charge and lower for each negative one, which can be 100% of them, and that isn't added. The few drawn atoms leave the zero of the shifts with a hole unsure by about 0.04 eV, or 8% of a shift of 0.5 eV. In five defects' cells, a cutoff of 600 eV or four k-points moved r²SCAN's shifts by at most 0.01 eV, or 2% of their mean size. Between gases, such shifts were within about 5% of those of PySCF with all electrons, though each metal had only two or three gases. No larger cell was tried, and no second code has repeated a film. Against hydroxyls' measured O 1s shifts in eight crystalline hydroxides and oxyhydroxides, r²SCAN's were 14% (0.16 eV) off on average, mostly too small, which passes our bar of 25%. LAK's and HSE06's were 12% off. In amorphous InGaZnO₄, ZnGa₂O₄ and ZnAl₂O₄, seven separations of O 1s from a metal's line, less the same in that metal's own oxide, were 92% (0.23 eV) off in r²SCAN, which misses that bar, though the sources themselves scatter by 0.1 to 0.3 eV. The shifts of metal–metal bonds in GaSe and InSe had the right sign and were 33% too small, but are too few for a test. No shift at a vacancy or a hydride was checked. Sites with no such form, which can be most of them, give no value. Two sites that lead to one form count once, and a quantity is over those that have it in all its methods. The methods share their atoms, so they can agree on a difference that is only the sample's scatter."], "members": [{"member": "In:Ga:Zn = 3:1:0, cooled at 10 K/ps", "note": "Over 26 values, with a standard error of about 0.05. In 7, the form leaves a lasting rearrangement of the film. In 26, the form is of a sort that usually isn't the lowest at this charge. In 1, the form relaxes to another structure in HSE06. In 1, the form lies over another that a wider search found at its site. In 1, the form is shallow in r²SCAN, and may ionise in a larger cell."}, {"member": "In:Ga:Zn = 3:1:1, cooled at 10 K/ps", "note": "Over 18 values, with a standard error of about 0.04. In 8, the form leaves a lasting rearrangement of the film. In 18, the form is of a sort that usually isn't the lowest at this charge. In 1, the form relaxes to another structure in HSE06.", "r²SCAN": -0.16, "LAK": -0.17, "HSE06": -0.19}, {"member": "In:Ga:Zn = 3:1:2, cooled at 10 K/ps", "note": "Over 10 values, with a standard error of about 0.06. In 10, the form is of a sort that usually isn't the lowest at this charge. In 3, the form leaves a lasting rearrangement of the film.", "r²SCAN": -0.08, "LAK": -0.08, "HSE06": -0.1}]}, {"quantity": "the mean over a film of the O 1s shift of a hydroxyl's O at charge +1, with the hole, in eV", "methods_and_checks": ["Plane-wave PAW DFT in VASP 6.6.1, with the potentials In_d, Ga_d_GW, Zn, O and H, at 450 eV, in a periodic amorphous cell of about 72 metal atoms, made self-consistent at the one k-point (¼, ¼, ¼). Each run begins with a rough one in PBEsol, which in a charged cell gives a BRMIX warning, as it starts from neutral atoms. Every run is a single point at a structure that r²SCAN relaxed in our DFT code, in a cell that a learned potential had quenched. A defect's structure is a minimum from a search about one site. It needn't be the lowest there, nor its charge the stable one. The cell has one defect for about 100 O, and a uniform background cancels any charge. Its O are matched to the perfect film's by the least movement, which also names any vacant site, and a distance from the defect is from the nearest of that site and its H. r²SCAN and LAK are meta-GGAs, and HSE06 is a screened hybrid. A shift is a core electron's binding energy, as XPS sees it, less its element's mean in the perfect cell. An initial-state shift has no hole, and is that of the depth of r²SCAN's 1s level, for the metals too. A shift with the hole comes from the cost in total energy of taking an electron from one atom's O 1s, In 3d, Ga 2p or Zn 2p shell and out of the cell, while the valence electrons relax, without spin, and the atoms and the other core electrons are held. That cost less the 1s level's depth is set against its mean over eight O, or two atoms of that metal, drawn at random from the perfect cell, and the difference is added to the initial-state shift. A defect's cell is aligned with the perfect one on the levels of the half of the atoms that lie furthest from the defect. The atoms described are any hydroxyl's O, the nearest metal to any H on metal and, where electrons are trapped, the nearby metal or pair of metals whose spheres gain most s electrons in r²SCAN. Beside an H, those must also match the metals that hold the electrons in our DFT code. If that leaves no O or no metal, the most changed one is added, which is that within 4 Å whose 1s level the defect moves most, up or down. In, Ga and Zn count as bonded to O within 2.65, 2.35 and 2.5 Å, and to H within 2.45, 2.2 and 2.25, and H to O within 1.3. An initial-state shift can have the wrong sign beside a defect: in our first 450 or so defects, r²SCAN's hole added 0.4 to 1.0 eV at a hydroxyl, and took 0.3 to 1.0 eV from a metal with trapped electrons, 0.2 ± 0.1 from a hydride's metal and 0.1 ± 0.2 from an O beside a vacancy. Beside a charged defect that was alone, with no free carriers, the shifts would be roughly 0.2 eV higher for each positive charge and lower for each negative one, which can be 100% of them, and that isn't added. The few drawn atoms leave the zero of the shifts with a hole unsure by about 0.04 eV, or 8% of a shift of 0.5 eV. In five defects' cells, a cutoff of 600 eV or four k-points moved r²SCAN's shifts by at most 0.01 eV, or 2% of their mean size. Between gases, such shifts were within about 5% of those of PySCF with all electrons, though each metal had only two or three gases. No larger cell was tried, and no second code has repeated a film. Against hydroxyls' measured O 1s shifts in eight crystalline hydroxides and oxyhydroxides, r²SCAN's were 14% (0.16 eV) off on average, mostly too small, which passes our bar of 25%. LAK's and HSE06's were 12% off. In amorphous InGaZnO₄, ZnGa₂O₄ and ZnAl₂O₄, seven separations of O 1s from a metal's line, less the same in that metal's own oxide, were 92% (0.23 eV) off in r²SCAN, which misses that bar, though the sources themselves scatter by 0.1 to 0.3 eV. The shifts of metal–metal bonds in GaSe and InSe had the right sign and were 33% too small, but are too few for a test. No shift at a vacancy or a hydride was checked. Sites with no such form, which can be most of them, give no value. Two sites that lead to one form count once, and a quantity is over those that have it in all its methods. The methods share their atoms, so they can agree on a difference that is only the sample's scatter."], "members": [{"member": "In:Ga:Zn = 3:1:0, cooled at 10 K/ps", "note": "Over 33 values, with a standard error of about 0.07. In 11, the form leaves a lasting rearrangement of the film. In 3, the form lies over another that a wider search found at its site. In 1, the form relaxes to another structure in HSE06.", "r²SCAN": 1.56, "LAK": 1.7, "HSE06": 1.57}, {"member": "In:Ga:Zn = 3:1:1, cooled at 10 K/ps", "note": "Over 32 values, with a standard error of about 0.06. In 3, the form lies over another that a wider search found at its site. In 5, the form leaves a lasting rearrangement of the film. In 1, the form relaxes to another structure in HSE06.", "r²SCAN": 1.52, "LAK": 1.65, "HSE06": 1.53}, {"member": "In:Ga:Zn = 3:1:2, cooled at 10 K/ps", "note": "Over 29 values, with a standard error of about 0.07. In 4, the form leaves a lasting rearrangement of the film. In 2, the form lies over another that a wider search found at its site. In 2, the form relaxes to another structure in HSE06.", "r²SCAN": 1.47, "LAK": 1.61, "HSE06": 1.48}], "agreement": {"margin": 0.1, "all methods": {"on_each_member's_sign": {"agree": 3, "disagree": 0}, "on_each_pair's_order": {"agree": 0, "disagree": 0, "too_close_to_tell": 3}}, "LAK against r²SCAN": {"on_each_member's_sign": {"agree": 3, "disagree": 0}, "on_each_pair's_order": {"agree": 0, "disagree": 0, "too_close_to_tell": 3}, "mean_difference": 0.137, "mean_absolute_difference_as_percent_of_the_mean_size": 9.0, "mean_absolute_difference_in_changes_between_members_as_percent_of_their_mean_size": null}, "HSE06 against r²SCAN": {"on_each_member's_sign": {"agree": 3, "disagree": 0}, "on_each_pair's_order": {"agree": 0, "disagree": 0, "too_close_to_tell": 3}, "mean_difference": 0.01, "mean_absolute_difference_as_percent_of_the_mean_size": 0.7, "mean_absolute_difference_in_changes_between_members_as_percent_of_their_mean_size": null}}}, {"quantity": "the mean over a film of the O 1s shift of a hydroxyl's O at charge −1 (with two electrons trapped on metals), with the hole, in eV", "methods_and_checks": ["Plane-wave PAW DFT in VASP 6.6.1, with the potentials In_d, Ga_d_GW, Zn, O and H, at 450 eV, in a periodic amorphous cell of about 72 metal atoms, made self-consistent at the one k-point (¼, ¼, ¼). Each run begins with a rough one in PBEsol, which in a charged cell gives a BRMIX warning, as it starts from neutral atoms. Every run is a single point at a structure that r²SCAN relaxed in our DFT code, in a cell that a learned potential had quenched. A defect's structure is a minimum from a search about one site. It needn't be the lowest there, nor its charge the stable one. The cell has one defect for about 100 O, and a uniform background cancels any charge. Its O are matched to the perfect film's by the least movement, which also names any vacant site, and a distance from the defect is from the nearest of that site and its H. r²SCAN and LAK are meta-GGAs, and HSE06 is a screened hybrid. A shift is a core electron's binding energy, as XPS sees it, less its element's mean in the perfect cell. An initial-state shift has no hole, and is that of the depth of r²SCAN's 1s level, for the metals too. A shift with the hole comes from the cost in total energy of taking an electron from one atom's O 1s, In 3d, Ga 2p or Zn 2p shell and out of the cell, while the valence electrons relax, without spin, and the atoms and the other core electrons are held. That cost less the 1s level's depth is set against its mean over eight O, or two atoms of that metal, drawn at random from the perfect cell, and the difference is added to the initial-state shift. A defect's cell is aligned with the perfect one on the levels of the half of the atoms that lie furthest from the defect. The atoms described are any hydroxyl's O, the nearest metal to any H on metal and, where electrons are trapped, the nearby metal or pair of metals whose spheres gain most s electrons in r²SCAN. Beside an H, those must also match the metals that hold the electrons in our DFT code. If that leaves no O or no metal, the most changed one is added, which is that within 4 Å whose 1s level the defect moves most, up or down. In, Ga and Zn count as bonded to O within 2.65, 2.35 and 2.5 Å, and to H within 2.45, 2.2 and 2.25, and H to O within 1.3. An initial-state shift can have the wrong sign beside a defect: in our first 450 or so defects, r²SCAN's hole added 0.4 to 1.0 eV at a hydroxyl, and took 0.3 to 1.0 eV from a metal with trapped electrons, 0.2 ± 0.1 from a hydride's metal and 0.1 ± 0.2 from an O beside a vacancy. Beside a charged defect that was alone, with no free carriers, the shifts would be roughly 0.2 eV higher for each positive charge and lower for each negative one, which can be 100% of them, and that isn't added. The few drawn atoms leave the zero of the shifts with a hole unsure by about 0.04 eV, or 8% of a shift of 0.5 eV. In five defects' cells, a cutoff of 600 eV or four k-points moved r²SCAN's shifts by at most 0.01 eV, or 2% of their mean size. Between gases, such shifts were within about 5% of those of PySCF with all electrons, though each metal had only two or three gases. No larger cell was tried, and no second code has repeated a film. Against hydroxyls' measured O 1s shifts in eight crystalline hydroxides and oxyhydroxides, r²SCAN's were 14% (0.16 eV) off on average, mostly too small, which passes our bar of 25%. LAK's and HSE06's were 12% off. In amorphous InGaZnO₄, ZnGa₂O₄ and ZnAl₂O₄, seven separations of O 1s from a metal's line, less the same in that metal's own oxide, were 92% (0.23 eV) off in r²SCAN, which misses that bar, though the sources themselves scatter by 0.1 to 0.3 eV. The shifts of metal–metal bonds in GaSe and InSe had the right sign and were 33% too small, but are too few for a test. No shift at a vacancy or a hydride was checked. Sites with no such form, which can be most of them, give no value. Two sites that lead to one form count once, and a quantity is over those that have it in all its methods. The methods share their atoms, so they can agree on a difference that is only the sample's scatter."], "members": [{"member": "In:Ga:Zn = 3:1:0, cooled at 10 K/ps", "note": "Over 32 values, with a standard error of about 0.08. In 20, the form is shallow in r²SCAN, and may ionise in a larger cell. In 32, the form is of a sort that in HSE06 is almost never as stable as charge +1, except in Ga-rich films with no In. In 16, the form leaves a lasting rearrangement of the film. In 2, the form relaxes to another structure in HSE06. In 4, the form lies over another that a wider search found at its site.", "r²SCAN": 1.0, "LAK": 1.1, "HSE06": 0.97}, {"member": "In:Ga:Zn = 3:1:1, cooled at 10 K/ps", "note": "Over 33 values, with a standard error of about 0.09. In 33, the form is of a sort that in HSE06 is almost never as stable as charge +1, except in Ga-rich films with no In. In 19, the form is shallow in r²SCAN, and may ionise in a larger cell. In 18, the form leaves a lasting rearrangement of the film. In 9, the form lies over another that a wider search found at its site. In 1, the form relaxes to another structure in HSE06.", "r²SCAN": 1.11, "LAK": 1.22, "HSE06": 1.09}, {"member": "In:Ga:Zn = 3:1:2, cooled at 10 K/ps", "note": "Over 28 values, with a standard error of about 0.09. In 20, the form is shallow in r²SCAN, and may ionise in a larger cell. In 28, the form is of a sort that in HSE06 is almost never as stable as charge +1, except in Ga-rich films with no In. In 11, the form leaves a lasting rearrangement of the film. In 3, the form relaxes to another structure in HSE06. In 3, the form lies over another that a wider search found at its site.", "r²SCAN": 1.29, "LAK": 1.41, "HSE06": 1.28}], "agreement": {"margin": 0.12, "all methods": {"on_each_member's_sign": {"agree": 3, "disagree": 0}, "on_each_pair's_order": {"agree": 2, "disagree": 0, "too_close_to_tell": 1}}, "LAK against r²SCAN": {"on_each_member's_sign": {"agree": 3, "disagree": 0}, "on_each_pair's_order": {"agree": 2, "disagree": 0, "too_close_to_tell": 1}, "mean_absolute_difference_as_percent_of_the_mean_size": 9.7, "mean_absolute_difference_in_changes_between_members_as_percent_of_their_mean_size": 6.9}, "HSE06 against r²SCAN": {"on_each_member's_sign": {"agree": 3, "disagree": 0}, "on_each_pair's_order": {"agree": 2, "disagree": 0, "too_close_to_tell": 1}, "mean_difference": -0.02, "mean_absolute_difference_as_percent_of_the_mean_size": 1.8, "mean_absolute_difference_in_changes_between_members_as_percent_of_their_mean_size": 6.9}}}, {"quantity": "the mean over a film of the O 1s shift of the most changed O within 4 Å at charge −1, with the hole, in eV", "methods_and_checks": ["Plane-wave PAW DFT in VASP 6.6.1, with the potentials In_d, Ga_d_GW, Zn, O and H, at 450 eV, in a periodic amorphous cell of about 72 metal atoms, made self-consistent at the one k-point (¼, ¼, ¼). Each run begins with a rough one in PBEsol, which in a charged cell gives a BRMIX warning, as it starts from neutral atoms. Every run is a single point at a structure that r²SCAN relaxed in our DFT code, in a cell that a learned potential had quenched. A defect's structure is a minimum from a search about one site. It needn't be the lowest there, nor its charge the stable one. The cell has one defect for about 100 O, and a uniform background cancels any charge. Its O are matched to the perfect film's by the least movement, which also names any vacant site, and a distance from the defect is from the nearest of that site and its H. r²SCAN and LAK are meta-GGAs, and HSE06 is a screened hybrid. A shift is a core electron's binding energy, as XPS sees it, less its element's mean in the perfect cell. An initial-state shift has no hole, and is that of the depth of r²SCAN's 1s level, for the metals too. A shift with the hole comes from the cost in total energy of taking an electron from one atom's O 1s, In 3d, Ga 2p or Zn 2p shell and out of the cell, while the valence electrons relax, without spin, and the atoms and the other core electrons are held. That cost less the 1s level's depth is set against its mean over eight O, or two atoms of that metal, drawn at random from the perfect cell, and the difference is added to the initial-state shift. A defect's cell is aligned with the perfect one on the levels of the half of the atoms that lie furthest from the defect. The atoms described are any hydroxyl's O, the nearest metal to any H on metal and, where electrons are trapped, the nearby metal or pair of metals whose spheres gain most s electrons in r²SCAN. Beside an H, those must also match the metals that hold the electrons in our DFT code. If that leaves no O or no metal, the most changed one is added, which is that within 4 Å whose 1s level the defect moves most, up or down. In, Ga and Zn count as bonded to O within 2.65, 2.35 and 2.5 Å, and to H within 2.45, 2.2 and 2.25, and H to O within 1.3. An initial-state shift can have the wrong sign beside a defect: in our first 450 or so defects, r²SCAN's hole added 0.4 to 1.0 eV at a hydroxyl, and took 0.3 to 1.0 eV from a metal with trapped electrons, 0.2 ± 0.1 from a hydride's metal and 0.1 ± 0.2 from an O beside a vacancy. Beside a charged defect that was alone, with no free carriers, the shifts would be roughly 0.2 eV higher for each positive charge and lower for each negative one, which can be 100% of them, and that isn't added. The few drawn atoms leave the zero of the shifts with a hole unsure by about 0.04 eV, or 8% of a shift of 0.5 eV. In five defects' cells, a cutoff of 600 eV or four k-points moved r²SCAN's shifts by at most 0.01 eV, or 2% of their mean size. Between gases, such shifts were within about 5% of those of PySCF with all electrons, though each metal had only two or three gases. No larger cell was tried, and no second code has repeated a film. Against hydroxyls' measured O 1s shifts in eight crystalline hydroxides and oxyhydroxides, r²SCAN's were 14% (0.16 eV) off on average, mostly too small, which passes our bar of 25%. LAK's and HSE06's were 12% off. In amorphous InGaZnO₄, ZnGa₂O₄ and ZnAl₂O₄, seven separations of O 1s from a metal's line, less the same in that metal's own oxide, were 92% (0.23 eV) off in r²SCAN, which misses that bar, though the sources themselves scatter by 0.1 to 0.3 eV. The shifts of metal–metal bonds in GaSe and InSe had the right sign and were 33% too small, but are too few for a test. No shift at a vacancy or a hydride was checked. Sites with no such form, which can be most of them, give no value. Two sites that lead to one form count once, and a quantity is over those that have it in all its methods. The methods share their atoms, so they can agree on a difference that is only the sample's scatter."], "members": [{"member": "In:Ga:Zn = 3:1:0, cooled at 10 K/ps", "note": "Over 34 values, with a standard error of about 0.07. In 11, the form leaves a lasting rearrangement of the film. In 34, the form is of a sort that usually isn't the lowest at this charge. In 1, the form relaxes to another structure in HSE06. In 3, the form lies over another that a wider search found at its site. In 1, the form is shallow in r²SCAN, and may ionise in a larger cell.", "r²SCAN": -0.37, "LAK": -0.39, "HSE06": -0.39}, {"member": "In:Ga:Zn = 3:1:1, cooled at 10 K/ps", "note": "Over 32 values, with a standard error of about 0.07. In 12, the form leaves a lasting rearrangement of the film. In 32, the form is of a sort that usually isn't the lowest at this charge. In 1, the form lies over another that a wider search found at its site. In 1, the form relaxes to another structure in HSE06."}, {"member": "In:Ga:Zn = 3:1:2, cooled at 10 K/ps", "note": "Over 28 values, with a standard error of about 0.06. In 28, the form is of a sort that usually isn't the lowest at this charge. In 8, the form leaves a lasting rearrangement of the film. In 2, the form relaxes to another structure in HSE06."}]}, {"quantity": "the mean over a film of the change from the perfect film in the mean initial-state shift of the O other than a hydroxyl's within 4 Å of the defect at charge +1, in eV", "methods_and_checks": ["Plane-wave PAW DFT in VASP 6.6.1, with the potentials In_d, Ga_d_GW, Zn, O and H, at 450 eV, in a periodic amorphous cell of about 72 metal atoms, made self-consistent at the one k-point (¼, ¼, ¼). Each run begins with a rough one in PBEsol, which in a charged cell gives a BRMIX warning, as it starts from neutral atoms. Every run is a single point at a structure that r²SCAN relaxed in our DFT code, in a cell that a learned potential had quenched. A defect's structure is a minimum from a search about one site. It needn't be the lowest there, nor its charge the stable one. The cell has one defect for about 100 O, and a uniform background cancels any charge. Its O are matched to the perfect film's by the least movement, which also names any vacant site, and a distance from the defect is from the nearest of that site and its H. r²SCAN and LAK are meta-GGAs, and HSE06 is a screened hybrid. A shift is a core electron's binding energy, as XPS sees it, less its element's mean in the perfect cell. An initial-state shift has no hole, and is that of the depth of r²SCAN's 1s level, for the metals too. A shift with the hole comes from the cost in total energy of taking an electron from one atom's O 1s, In 3d, Ga 2p or Zn 2p shell and out of the cell, while the valence electrons relax, without spin, and the atoms and the other core electrons are held. That cost less the 1s level's depth is set against its mean over eight O, or two atoms of that metal, drawn at random from the perfect cell, and the difference is added to the initial-state shift. A defect's cell is aligned with the perfect one on the levels of the half of the atoms that lie furthest from the defect. The atoms described are any hydroxyl's O, the nearest metal to any H on metal and, where electrons are trapped, the nearby metal or pair of metals whose spheres gain most s electrons in r²SCAN. Beside an H, those must also match the metals that hold the electrons in our DFT code. If that leaves no O or no metal, the most changed one is added, which is that within 4 Å whose 1s level the defect moves most, up or down. In, Ga and Zn count as bonded to O within 2.65, 2.35 and 2.5 Å, and to H within 2.45, 2.2 and 2.25, and H to O within 1.3. An initial-state shift can have the wrong sign beside a defect: in our first 450 or so defects, r²SCAN's hole added 0.4 to 1.0 eV at a hydroxyl, and took 0.3 to 1.0 eV from a metal with trapped electrons, 0.2 ± 0.1 from a hydride's metal and 0.1 ± 0.2 from an O beside a vacancy. Beside a charged defect that was alone, with no free carriers, the shifts would be roughly 0.2 eV higher for each positive charge and lower for each negative one, which can be 100% of them, and that isn't added. The few drawn atoms leave the zero of the shifts with a hole unsure by about 0.04 eV, or 8% of a shift of 0.5 eV. In five defects' cells, a cutoff of 600 eV or four k-points moved r²SCAN's shifts by at most 0.01 eV, or 2% of their mean size. Between gases, such shifts were within about 5% of those of PySCF with all electrons, though each metal had only two or three gases. No larger cell was tried, and no second code has repeated a film. Against hydroxyls' measured O 1s shifts in eight crystalline hydroxides and oxyhydroxides, r²SCAN's were 14% (0.16 eV) off on average, mostly too small, which passes our bar of 25%. LAK's and HSE06's were 12% off. In amorphous InGaZnO₄, ZnGa₂O₄ and ZnAl₂O₄, seven separations of O 1s from a metal's line, less the same in that metal's own oxide, were 92% (0.23 eV) off in r²SCAN, which misses that bar, though the sources themselves scatter by 0.1 to 0.3 eV. The shifts of metal–metal bonds in GaSe and InSe had the right sign and were 33% too small, but are too few for a test. No shift at a vacancy or a hydride was checked. Sites with no such form, which can be most of them, give no value. Two sites that lead to one form count once, and a quantity is over those that have it in all its methods. The methods share their atoms, so they can agree on a difference that is only the sample's scatter."], "members": [{"member": "In:Ga:Zn = 3:1:0, cooled at 10 K/ps", "note": "Over 33 values, with a standard error of about 0.01. In 11, the form leaves a lasting rearrangement of the film. In 3, the form lies over another that a wider search found at its site. In 1, the form relaxes to another structure in HSE06.", "r²SCAN": 0.09}, {"member": "In:Ga:Zn = 3:1:1, cooled at 10 K/ps", "note": "Over 32 values, with a standard error of about 0.01. In 3, the form lies over another that a wider search found at its site. In 5, the form leaves a lasting rearrangement of the film. In 1, the form relaxes to another structure in HSE06.", "r²SCAN": 0.1}, {"member": "In:Ga:Zn = 3:1:2, cooled at 10 K/ps", "note": "Over 29 values, with a standard error of about 0.02. In 4, the form leaves a lasting rearrangement of the film. In 2, the form lies over another that a wider search found at its site. In 2, the form relaxes to another structure in HSE06.", "r²SCAN": 0.07}]}, {"quantity": "the mean over a film of the change from the perfect film in the mean initial-state shift of the O other than a hydroxyl's within 4 Å of the defect at charge −1 (with two electrons trapped on metals), in eV", "methods_and_checks": ["Plane-wave PAW DFT in VASP 6.6.1, with the potentials In_d, Ga_d_GW, Zn, O and H, at 450 eV, in a periodic amorphous cell of about 72 metal atoms, made self-consistent at the one k-point (¼, ¼, ¼). Each run begins with a rough one in PBEsol, which in a charged cell gives a BRMIX warning, as it starts from neutral atoms. Every run is a single point at a structure that r²SCAN relaxed in our DFT code, in a cell that a learned potential had quenched. A defect's structure is a minimum from a search about one site. It needn't be the lowest there, nor its charge the stable one. The cell has one defect for about 100 O, and a uniform background cancels any charge. Its O are matched to the perfect film's by the least movement, which also names any vacant site, and a distance from the defect is from the nearest of that site and its H. r²SCAN and LAK are meta-GGAs, and HSE06 is a screened hybrid. A shift is a core electron's binding energy, as XPS sees it, less its element's mean in the perfect cell. An initial-state shift has no hole, and is that of the depth of r²SCAN's 1s level, for the metals too. A shift with the hole comes from the cost in total energy of taking an electron from one atom's O 1s, In 3d, Ga 2p or Zn 2p shell and out of the cell, while the valence electrons relax, without spin, and the atoms and the other core electrons are held. That cost less the 1s level's depth is set against its mean over eight O, or two atoms of that metal, drawn at random from the perfect cell, and the difference is added to the initial-state shift. A defect's cell is aligned with the perfect one on the levels of the half of the atoms that lie furthest from the defect. The atoms described are any hydroxyl's O, the nearest metal to any H on metal and, where electrons are trapped, the nearby metal or pair of metals whose spheres gain most s electrons in r²SCAN. Beside an H, those must also match the metals that hold the electrons in our DFT code. If that leaves no O or no metal, the most changed one is added, which is that within 4 Å whose 1s level the defect moves most, up or down. In, Ga and Zn count as bonded to O within 2.65, 2.35 and 2.5 Å, and to H within 2.45, 2.2 and 2.25, and H to O within 1.3. An initial-state shift can have the wrong sign beside a defect: in our first 450 or so defects, r²SCAN's hole added 0.4 to 1.0 eV at a hydroxyl, and took 0.3 to 1.0 eV from a metal with trapped electrons, 0.2 ± 0.1 from a hydride's metal and 0.1 ± 0.2 from an O beside a vacancy. Beside a charged defect that was alone, with no free carriers, the shifts would be roughly 0.2 eV higher for each positive charge and lower for each negative one, which can be 100% of them, and that isn't added. The few drawn atoms leave the zero of the shifts with a hole unsure by about 0.04 eV, or 8% of a shift of 0.5 eV. In five defects' cells, a cutoff of 600 eV or four k-points moved r²SCAN's shifts by at most 0.01 eV, or 2% of their mean size. Between gases, such shifts were within about 5% of those of PySCF with all electrons, though each metal had only two or three gases. No larger cell was tried, and no second code has repeated a film. Against hydroxyls' measured O 1s shifts in eight crystalline hydroxides and oxyhydroxides, r²SCAN's were 14% (0.16 eV) off on average, mostly too small, which passes our bar of 25%. LAK's and HSE06's were 12% off. In amorphous InGaZnO₄, ZnGa₂O₄ and ZnAl₂O₄, seven separations of O 1s from a metal's line, less the same in that metal's own oxide, were 92% (0.23 eV) off in r²SCAN, which misses that bar, though the sources themselves scatter by 0.1 to 0.3 eV. The shifts of metal–metal bonds in GaSe and InSe had the right sign and were 33% too small, but are too few for a test. No shift at a vacancy or a hydride was checked. Sites with no such form, which can be most of them, give no value. Two sites that lead to one form count once, and a quantity is over those that have it in all its methods. The methods share their atoms, so they can agree on a difference that is only the sample's scatter."], "members": [{"member": "In:Ga:Zn = 3:1:0, cooled at 10 K/ps", "note": "Over 32 values, with a standard error of about 0.02. In 20, the form is shallow in r²SCAN, and may ionise in a larger cell. In 32, the form is of a sort that in HSE06 is almost never as stable as charge +1, except in Ga-rich films with no In. In 16, the form leaves a lasting rearrangement of the film. In 2, the form relaxes to another structure in HSE06. In 4, the form lies over another that a wider search found at its site.", "r²SCAN": -0.04}, {"member": "In:Ga:Zn = 3:1:1, cooled at 10 K/ps", "note": "Over 33 values, with a standard error of about 0.02. In 33, the form is of a sort that in HSE06 is almost never as stable as charge +1, except in Ga-rich films with no In. In 19, the form is shallow in r²SCAN, and may ionise in a larger cell. In 18, the form leaves a lasting rearrangement of the film. In 9, the form lies over another that a wider search found at its site. In 1, the form relaxes to another structure in HSE06.", "r²SCAN": -0.05}, {"member": "In:Ga:Zn = 3:1:2, cooled at 10 K/ps", "note": "Over 28 values, with a standard error of about 0.03. In 20, the form is shallow in r²SCAN, and may ionise in a larger cell. In 28, the form is of a sort that in HSE06 is almost never as stable as charge +1, except in Ga-rich films with no In. In 11, the form leaves a lasting rearrangement of the film. In 3, the form relaxes to another structure in HSE06. In 3, the form lies over another that a wider search found at its site.", "r²SCAN": -0.03}]}, {"quantity": "the mean over a film of the change from the perfect film in the mean initial-state shift of the O within 4 Å of the defect at charge −1, in eV", "methods_and_checks": ["Plane-wave PAW DFT in VASP 6.6.1, with the potentials In_d, Ga_d_GW, Zn, O and H, at 450 eV, in a periodic amorphous cell of about 72 metal atoms, made self-consistent at the one k-point (¼, ¼, ¼). Each run begins with a rough one in PBEsol, which in a charged cell gives a BRMIX warning, as it starts from neutral atoms. Every run is a single point at a structure that r²SCAN relaxed in our DFT code, in a cell that a learned potential had quenched. A defect's structure is a minimum from a search about one site. It needn't be the lowest there, nor its charge the stable one. The cell has one defect for about 100 O, and a uniform background cancels any charge. Its O are matched to the perfect film's by the least movement, which also names any vacant site, and a distance from the defect is from the nearest of that site and its H. r²SCAN and LAK are meta-GGAs, and HSE06 is a screened hybrid. A shift is a core electron's binding energy, as XPS sees it, less its element's mean in the perfect cell. An initial-state shift has no hole, and is that of the depth of r²SCAN's 1s level, for the metals too. A shift with the hole comes from the cost in total energy of taking an electron from one atom's O 1s, In 3d, Ga 2p or Zn 2p shell and out of the cell, while the valence electrons relax, without spin, and the atoms and the other core electrons are held. That cost less the 1s level's depth is set against its mean over eight O, or two atoms of that metal, drawn at random from the perfect cell, and the difference is added to the initial-state shift. A defect's cell is aligned with the perfect one on the levels of the half of the atoms that lie furthest from the defect. The atoms described are any hydroxyl's O, the nearest metal to any H on metal and, where electrons are trapped, the nearby metal or pair of metals whose spheres gain most s electrons in r²SCAN. Beside an H, those must also match the metals that hold the electrons in our DFT code. If that leaves no O or no metal, the most changed one is added, which is that within 4 Å whose 1s level the defect moves most, up or down. In, Ga and Zn count as bonded to O within 2.65, 2.35 and 2.5 Å, and to H within 2.45, 2.2 and 2.25, and H to O within 1.3. An initial-state shift can have the wrong sign beside a defect: in our first 450 or so defects, r²SCAN's hole added 0.4 to 1.0 eV at a hydroxyl, and took 0.3 to 1.0 eV from a metal with trapped electrons, 0.2 ± 0.1 from a hydride's metal and 0.1 ± 0.2 from an O beside a vacancy. Beside a charged defect that was alone, with no free carriers, the shifts would be roughly 0.2 eV higher for each positive charge and lower for each negative one, which can be 100% of them, and that isn't added. The few drawn atoms leave the zero of the shifts with a hole unsure by about 0.04 eV, or 8% of a shift of 0.5 eV. In five defects' cells, a cutoff of 600 eV or four k-points moved r²SCAN's shifts by at most 0.01 eV, or 2% of their mean size. Between gases, such shifts were within about 5% of those of PySCF with all electrons, though each metal had only two or three gases. No larger cell was tried, and no second code has repeated a film. Against hydroxyls' measured O 1s shifts in eight crystalline hydroxides and oxyhydroxides, r²SCAN's were 14% (0.16 eV) off on average, mostly too small, which passes our bar of 25%. LAK's and HSE06's were 12% off. In amorphous InGaZnO₄, ZnGa₂O₄ and ZnAl₂O₄, seven separations of O 1s from a metal's line, less the same in that metal's own oxide, were 92% (0.23 eV) off in r²SCAN, which misses that bar, though the sources themselves scatter by 0.1 to 0.3 eV. The shifts of metal–metal bonds in GaSe and InSe had the right sign and were 33% too small, but are too few for a test. No shift at a vacancy or a hydride was checked. Sites with no such form, which can be most of them, give no value. Two sites that lead to one form count once, and a quantity is over those that have it in all its methods. The methods share their atoms, so they can agree on a difference that is only the sample's scatter."], "members": [{"member": "In:Ga:Zn = 3:1:0, cooled at 10 K/ps", "note": "Over 34 values, with a standard error of about 0.01. In 11, the form leaves a lasting rearrangement of the film. In 34, the form is of a sort that usually isn't the lowest at this charge. In 1, the form relaxes to another structure in HSE06. In 3, the form lies over another that a wider search found at its site. In 1, the form is shallow in r²SCAN, and may ionise in a larger cell."}, {"member": "In:Ga:Zn = 3:1:1, cooled at 10 K/ps", "note": "Over 32 values, with a standard error of about 0.01. In 12, the form leaves a lasting rearrangement of the film. In 32, the form is of a sort that usually isn't the lowest at this charge. In 1, the form lies over another that a wider search found at its site. In 1, the form relaxes to another structure in HSE06."}, {"member": "In:Ga:Zn = 3:1:2, cooled at 10 K/ps", "note": "Over 28 values, with a standard error of about 0.01. In 28, the form is of a sort that usually isn't the lowest at this charge. In 8, the form leaves a lasting rearrangement of the film. In 2, the form relaxes to another structure in HSE06.", "r²SCAN": -0.1}]}, {"quantity": "the mean over a film of the change from the perfect film in the number of the cell's O other than a hydroxyl's with an initial-state shift of over +0.8 eV at charge +1", "methods_and_checks": ["Plane-wave PAW DFT in VASP 6.6.1, with the potentials In_d, Ga_d_GW, Zn, O and H, at 450 eV, in a periodic amorphous cell of about 72 metal atoms, made self-consistent at the one k-point (¼, ¼, ¼). Each run begins with a rough one in PBEsol, which in a charged cell gives a BRMIX warning, as it starts from neutral atoms. Every run is a single point at a structure that r²SCAN relaxed in our DFT code, in a cell that a learned potential had quenched. A defect's structure is a minimum from a search about one site. It needn't be the lowest there, nor its charge the stable one. The cell has one defect for about 100 O, and a uniform background cancels any charge. Its O are matched to the perfect film's by the least movement, which also names any vacant site, and a distance from the defect is from the nearest of that site and its H. r²SCAN and LAK are meta-GGAs, and HSE06 is a screened hybrid. A shift is a core electron's binding energy, as XPS sees it, less its element's mean in the perfect cell. An initial-state shift has no hole, and is that of the depth of r²SCAN's 1s level, for the metals too. A shift with the hole comes from the cost in total energy of taking an electron from one atom's O 1s, In 3d, Ga 2p or Zn 2p shell and out of the cell, while the valence electrons relax, without spin, and the atoms and the other core electrons are held. That cost less the 1s level's depth is set against its mean over eight O, or two atoms of that metal, drawn at random from the perfect cell, and the difference is added to the initial-state shift. A defect's cell is aligned with the perfect one on the levels of the half of the atoms that lie furthest from the defect. The atoms described are any hydroxyl's O, the nearest metal to any H on metal and, where electrons are trapped, the nearby metal or pair of metals whose spheres gain most s electrons in r²SCAN. Beside an H, those must also match the metals that hold the electrons in our DFT code. If that leaves no O or no metal, the most changed one is added, which is that within 4 Å whose 1s level the defect moves most, up or down. In, Ga and Zn count as bonded to O within 2.65, 2.35 and 2.5 Å, and to H within 2.45, 2.2 and 2.25, and H to O within 1.3. An initial-state shift can have the wrong sign beside a defect: in our first 450 or so defects, r²SCAN's hole added 0.4 to 1.0 eV at a hydroxyl, and took 0.3 to 1.0 eV from a metal with trapped electrons, 0.2 ± 0.1 from a hydride's metal and 0.1 ± 0.2 from an O beside a vacancy. Beside a charged defect that was alone, with no free carriers, the shifts would be roughly 0.2 eV higher for each positive charge and lower for each negative one, which can be 100% of them, and that isn't added. The few drawn atoms leave the zero of the shifts with a hole unsure by about 0.04 eV, or 8% of a shift of 0.5 eV. In five defects' cells, a cutoff of 600 eV or four k-points moved r²SCAN's shifts by at most 0.01 eV, or 2% of their mean size. Between gases, such shifts were within about 5% of those of PySCF with all electrons, though each metal had only two or three gases. No larger cell was tried, and no second code has repeated a film. Against hydroxyls' measured O 1s shifts in eight crystalline hydroxides and oxyhydroxides, r²SCAN's were 14% (0.16 eV) off on average, mostly too small, which passes our bar of 25%. LAK's and HSE06's were 12% off. In amorphous InGaZnO₄, ZnGa₂O₄ and ZnAl₂O₄, seven separations of O 1s from a metal's line, less the same in that metal's own oxide, were 92% (0.23 eV) off in r²SCAN, which misses that bar, though the sources themselves scatter by 0.1 to 0.3 eV. The shifts of metal–metal bonds in GaSe and InSe had the right sign and were 33% too small, but are too few for a test. No shift at a vacancy or a hydride was checked. Sites with no such form, which can be most of them, give no value. Two sites that lead to one form count once, and a quantity is over those that have it in all its methods. The methods share their atoms, so they can agree on a difference that is only the sample's scatter."], "members": [{"member": "In:Ga:Zn = 3:1:0, cooled at 10 K/ps", "note": "Over 33 values, with a standard error of about 0.11. In 11, the form leaves a lasting rearrangement of the film. In 3, the form lies over another that a wider search found at its site. In 1, the form relaxes to another structure in HSE06.", "r²SCAN": 0.06}, {"member": "In:Ga:Zn = 3:1:1, cooled at 10 K/ps", "note": "Over 32 values, with a standard error of about 0.13. In 3, the form lies over another that a wider search found at its site. In 5, the form leaves a lasting rearrangement of the film. In 1, the form relaxes to another structure in HSE06.", "r²SCAN": 0.03}, {"member": "In:Ga:Zn = 3:1:2, cooled at 10 K/ps", "note": "Over 29 values, with a standard error of about 0.23. In 4, the form leaves a lasting rearrangement of the film. In 2, the form lies over another that a wider search found at its site. In 2, the form relaxes to another structure in HSE06.", "r²SCAN": 0.14}]}, {"quantity": "the mean over a film of the change from the perfect film in the number of the cell's O other than a hydroxyl's with an initial-state shift of over +0.8 eV at charge −1 (with two electrons trapped on metals)", "methods_and_checks": ["Plane-wave PAW DFT in VASP 6.6.1, with the potentials In_d, Ga_d_GW, Zn, O and H, at 450 eV, in a periodic amorphous cell of about 72 metal atoms, made self-consistent at the one k-point (¼, ¼, ¼). Each run begins with a rough one in PBEsol, which in a charged cell gives a BRMIX warning, as it starts from neutral atoms. Every run is a single point at a structure that r²SCAN relaxed in our DFT code, in a cell that a learned potential had quenched. A defect's structure is a minimum from a search about one site. It needn't be the lowest there, nor its charge the stable one. The cell has one defect for about 100 O, and a uniform background cancels any charge. Its O are matched to the perfect film's by the least movement, which also names any vacant site, and a distance from the defect is from the nearest of that site and its H. r²SCAN and LAK are meta-GGAs, and HSE06 is a screened hybrid. A shift is a core electron's binding energy, as XPS sees it, less its element's mean in the perfect cell. An initial-state shift has no hole, and is that of the depth of r²SCAN's 1s level, for the metals too. A shift with the hole comes from the cost in total energy of taking an electron from one atom's O 1s, In 3d, Ga 2p or Zn 2p shell and out of the cell, while the valence electrons relax, without spin, and the atoms and the other core electrons are held. That cost less the 1s level's depth is set against its mean over eight O, or two atoms of that metal, drawn at random from the perfect cell, and the difference is added to the initial-state shift. A defect's cell is aligned with the perfect one on the levels of the half of the atoms that lie furthest from the defect. The atoms described are any hydroxyl's O, the nearest metal to any H on metal and, where electrons are trapped, the nearby metal or pair of metals whose spheres gain most s electrons in r²SCAN. Beside an H, those must also match the metals that hold the electrons in our DFT code. If that leaves no O or no metal, the most changed one is added, which is that within 4 Å whose 1s level the defect moves most, up or down. In, Ga and Zn count as bonded to O within 2.65, 2.35 and 2.5 Å, and to H within 2.45, 2.2 and 2.25, and H to O within 1.3. An initial-state shift can have the wrong sign beside a defect: in our first 450 or so defects, r²SCAN's hole added 0.4 to 1.0 eV at a hydroxyl, and took 0.3 to 1.0 eV from a metal with trapped electrons, 0.2 ± 0.1 from a hydride's metal and 0.1 ± 0.2 from an O beside a vacancy. Beside a charged defect that was alone, with no free carriers, the shifts would be roughly 0.2 eV higher for each positive charge and lower for each negative one, which can be 100% of them, and that isn't added. The few drawn atoms leave the zero of the shifts with a hole unsure by about 0.04 eV, or 8% of a shift of 0.5 eV. In five defects' cells, a cutoff of 600 eV or four k-points moved r²SCAN's shifts by at most 0.01 eV, or 2% of their mean size. Between gases, such shifts were within about 5% of those of PySCF with all electrons, though each metal had only two or three gases. No larger cell was tried, and no second code has repeated a film. Against hydroxyls' measured O 1s shifts in eight crystalline hydroxides and oxyhydroxides, r²SCAN's were 14% (0.16 eV) off on average, mostly too small, which passes our bar of 25%. LAK's and HSE06's were 12% off. In amorphous InGaZnO₄, ZnGa₂O₄ and ZnAl₂O₄, seven separations of O 1s from a metal's line, less the same in that metal's own oxide, were 92% (0.23 eV) off in r²SCAN, which misses that bar, though the sources themselves scatter by 0.1 to 0.3 eV. The shifts of metal–metal bonds in GaSe and InSe had the right sign and were 33% too small, but are too few for a test. No shift at a vacancy or a hydride was checked. Sites with no such form, which can be most of them, give no value. Two sites that lead to one form count once, and a quantity is over those that have it in all its methods. The methods share their atoms, so they can agree on a difference that is only the sample's scatter."], "members": [{"member": "In:Ga:Zn = 3:1:0, cooled at 10 K/ps", "note": "Over 32 values, with a standard error of about 0.19. In 20, the form is shallow in r²SCAN, and may ionise in a larger cell. In 32, the form is of a sort that in HSE06 is almost never as stable as charge +1, except in Ga-rich films with no In. In 16, the form leaves a lasting rearrangement of the film. In 2, the form relaxes to another structure in HSE06. In 4, the form lies over another that a wider search found at its site."}, {"member": "In:Ga:Zn = 3:1:1, cooled at 10 K/ps", "note": "Over 33 values, with a standard error of about 0.17. In 33, the form is of a sort that in HSE06 is almost never as stable as charge +1, except in Ga-rich films with no In. In 19, the form is shallow in r²SCAN, and may ionise in a larger cell. In 18, the form leaves a lasting rearrangement of the film. In 9, the form lies over another that a wider search found at its site. In 1, the form relaxes to another structure in HSE06.", "r²SCAN": -0.36}, {"member": "In:Ga:Zn = 3:1:2, cooled at 10 K/ps", "note": "Over 28 values, with a standard error of about 0.22. In 20, the form is shallow in r²SCAN, and may ionise in a larger cell. In 28, the form is of a sort that in HSE06 is almost never as stable as charge +1, except in Ga-rich films with no In. In 11, the form leaves a lasting rearrangement of the film. In 3, the form relaxes to another structure in HSE06. In 3, the form lies over another that a wider search found at its site.", "r²SCAN": -0.04}]}, {"quantity": "the mean over a film of the change from the perfect film in the number of the cell's O with an initial-state shift of over +0.8 eV at charge −1", "methods_and_checks": ["Plane-wave PAW DFT in VASP 6.6.1, with the potentials In_d, Ga_d_GW, Zn, O and H, at 450 eV, in a periodic amorphous cell of about 72 metal atoms, made self-consistent at the one k-point (¼, ¼, ¼). Each run begins with a rough one in PBEsol, which in a charged cell gives a BRMIX warning, as it starts from neutral atoms. Every run is a single point at a structure that r²SCAN relaxed in our DFT code, in a cell that a learned potential had quenched. A defect's structure is a minimum from a search about one site. It needn't be the lowest there, nor its charge the stable one. The cell has one defect for about 100 O, and a uniform background cancels any charge. Its O are matched to the perfect film's by the least movement, which also names any vacant site, and a distance from the defect is from the nearest of that site and its H. r²SCAN and LAK are meta-GGAs, and HSE06 is a screened hybrid. A shift is a core electron's binding energy, as XPS sees it, less its element's mean in the perfect cell. An initial-state shift has no hole, and is that of the depth of r²SCAN's 1s level, for the metals too. A shift with the hole comes from the cost in total energy of taking an electron from one atom's O 1s, In 3d, Ga 2p or Zn 2p shell and out of the cell, while the valence electrons relax, without spin, and the atoms and the other core electrons are held. That cost less the 1s level's depth is set against its mean over eight O, or two atoms of that metal, drawn at random from the perfect cell, and the difference is added to the initial-state shift. A defect's cell is aligned with the perfect one on the levels of the half of the atoms that lie furthest from the defect. The atoms described are any hydroxyl's O, the nearest metal to any H on metal and, where electrons are trapped, the nearby metal or pair of metals whose spheres gain most s electrons in r²SCAN. Beside an H, those must also match the metals that hold the electrons in our DFT code. If that leaves no O or no metal, the most changed one is added, which is that within 4 Å whose 1s level the defect moves most, up or down. In, Ga and Zn count as bonded to O within 2.65, 2.35 and 2.5 Å, and to H within 2.45, 2.2 and 2.25, and H to O within 1.3. An initial-state shift can have the wrong sign beside a defect: in our first 450 or so defects, r²SCAN's hole added 0.4 to 1.0 eV at a hydroxyl, and took 0.3 to 1.0 eV from a metal with trapped electrons, 0.2 ± 0.1 from a hydride's metal and 0.1 ± 0.2 from an O beside a vacancy. Beside a charged defect that was alone, with no free carriers, the shifts would be roughly 0.2 eV higher for each positive charge and lower for each negative one, which can be 100% of them, and that isn't added. The few drawn atoms leave the zero of the shifts with a hole unsure by about 0.04 eV, or 8% of a shift of 0.5 eV. In five defects' cells, a cutoff of 600 eV or four k-points moved r²SCAN's shifts by at most 0.01 eV, or 2% of their mean size. Between gases, such shifts were within about 5% of those of PySCF with all electrons, though each metal had only two or three gases. No larger cell was tried, and no second code has repeated a film. Against hydroxyls' measured O 1s shifts in eight crystalline hydroxides and oxyhydroxides, r²SCAN's were 14% (0.16 eV) off on average, mostly too small, which passes our bar of 25%. LAK's and HSE06's were 12% off. In amorphous InGaZnO₄, ZnGa₂O₄ and ZnAl₂O₄, seven separations of O 1s from a metal's line, less the same in that metal's own oxide, were 92% (0.23 eV) off in r²SCAN, which misses that bar, though the sources themselves scatter by 0.1 to 0.3 eV. The shifts of metal–metal bonds in GaSe and InSe had the right sign and were 33% too small, but are too few for a test. No shift at a vacancy or a hydride was checked. Sites with no such form, which can be most of them, give no value. Two sites that lead to one form count once, and a quantity is over those that have it in all its methods. The methods share their atoms, so they can agree on a difference that is only the sample's scatter."], "members": [{"member": "In:Ga:Zn = 3:1:0, cooled at 10 K/ps", "note": "Over 34 values, with a standard error of about 0.19. In 11, the form leaves a lasting rearrangement of the film. In 34, the form is of a sort that usually isn't the lowest at this charge. In 1, the form relaxes to another structure in HSE06. In 3, the form lies over another that a wider search found at its site. In 1, the form is shallow in r²SCAN, and may ionise in a larger cell."}, {"member": "In:Ga:Zn = 3:1:1, cooled at 10 K/ps", "note": "Over 32 values, with a standard error of about 0.12. In 12, the form leaves a lasting rearrangement of the film. In 32, the form is of a sort that usually isn't the lowest at this charge. In 1, the form lies over another that a wider search found at its site. In 1, the form relaxes to another structure in HSE06."}, {"member": "In:Ga:Zn = 3:1:2, cooled at 10 K/ps", "note": "Over 28 values, with a standard error of about 0.16. In 28, the form is of a sort that usually isn't the lowest at this charge. In 8, the form leaves a lasting rearrangement of the film. In 2, the form relaxes to another structure in HSE06."}]}, {"quantity": "the mean over a film of the Zn 2p shift of the most changed metal within 4 Å at charge +1, with the hole, in eV", "methods_and_checks": ["Plane-wave PAW DFT in VASP 6.6.1, with the potentials In_d, Ga_d_GW, Zn, O and H, at 450 eV, in a periodic amorphous cell of about 72 metal atoms, made self-consistent at the one k-point (¼, ¼, ¼). Each run begins with a rough one in PBEsol, which in a charged cell gives a BRMIX warning, as it starts from neutral atoms. Every run is a single point at a structure that r²SCAN relaxed in our DFT code, in a cell that a learned potential had quenched. A defect's structure is a minimum from a search about one site. It needn't be the lowest there, nor its charge the stable one. The cell has one defect for about 100 O, and a uniform background cancels any charge. Its O are matched to the perfect film's by the least movement, which also names any vacant site, and a distance from the defect is from the nearest of that site and its H. r²SCAN and LAK are meta-GGAs, and HSE06 is a screened hybrid. A shift is a core electron's binding energy, as XPS sees it, less its element's mean in the perfect cell. An initial-state shift has no hole, and is that of the depth of r²SCAN's 1s level, for the metals too. A shift with the hole comes from the cost in total energy of taking an electron from one atom's O 1s, In 3d, Ga 2p or Zn 2p shell and out of the cell, while the valence electrons relax, without spin, and the atoms and the other core electrons are held. That cost less the 1s level's depth is set against its mean over eight O, or two atoms of that metal, drawn at random from the perfect cell, and the difference is added to the initial-state shift. A defect's cell is aligned with the perfect one on the levels of the half of the atoms that lie furthest from the defect. The atoms described are any hydroxyl's O, the nearest metal to any H on metal and, where electrons are trapped, the nearby metal or pair of metals whose spheres gain most s electrons in r²SCAN. Beside an H, those must also match the metals that hold the electrons in our DFT code. If that leaves no O or no metal, the most changed one is added, which is that within 4 Å whose 1s level the defect moves most, up or down. In, Ga and Zn count as bonded to O within 2.65, 2.35 and 2.5 Å, and to H within 2.45, 2.2 and 2.25, and H to O within 1.3. An initial-state shift can have the wrong sign beside a defect: in our first 450 or so defects, r²SCAN's hole added 0.4 to 1.0 eV at a hydroxyl, and took 0.3 to 1.0 eV from a metal with trapped electrons, 0.2 ± 0.1 from a hydride's metal and 0.1 ± 0.2 from an O beside a vacancy. Beside a charged defect that was alone, with no free carriers, the shifts would be roughly 0.2 eV higher for each positive charge and lower for each negative one, which can be 100% of them, and that isn't added. The few drawn atoms leave the zero of the shifts with a hole unsure by about 0.04 eV, or 8% of a shift of 0.5 eV. In five defects' cells, a cutoff of 600 eV or four k-points moved r²SCAN's shifts by at most 0.01 eV, or 2% of their mean size. Between gases, such shifts were within about 5% of those of PySCF with all electrons, though each metal had only two or three gases. No larger cell was tried, and no second code has repeated a film. Against hydroxyls' measured O 1s shifts in eight crystalline hydroxides and oxyhydroxides, r²SCAN's were 14% (0.16 eV) off on average, mostly too small, which passes our bar of 25%. LAK's and HSE06's were 12% off. In amorphous InGaZnO₄, ZnGa₂O₄ and ZnAl₂O₄, seven separations of O 1s from a metal's line, less the same in that metal's own oxide, were 92% (0.23 eV) off in r²SCAN, which misses that bar, though the sources themselves scatter by 0.1 to 0.3 eV. The shifts of metal–metal bonds in GaSe and InSe had the right sign and were 33% too small, but are too few for a test. No shift at a vacancy or a hydride was checked. Sites with no such form, which can be most of them, give no value. Two sites that lead to one form count once, and a quantity is over those that have it in all its methods. The methods share their atoms, so they can agree on a difference that is only the sample's scatter."], "members": [{"member": "In:Ga:Zn = 3:1:1, cooled at 10 K/ps", "note": "Over 6 values, with a standard error of about 0.04. In 1, the form lies over another that a wider search found at its site. In 1, the form leaves a lasting rearrangement of the film.", "HSE06": 0.35}, {"member": "In:Ga:Zn = 3:1:2, cooled at 10 K/ps", "note": "Over 11 values, with a standard error of about 0.11. In 2, the form leaves a lasting rearrangement of the film. In 1, the form lies over another that a wider search found at its site.", "r²SCAN": 0.12, "LAK": 0.14, "HSE06": 0.12}]}, {"quantity": "the mean over a film of the Zn 2p shift of the nearest metal to an H on metal at charge −1, with the hole, in eV", "methods_and_checks": ["Plane-wave PAW DFT in VASP 6.6.1, with the potentials In_d, Ga_d_GW, Zn, O and H, at 450 eV, in a periodic amorphous cell of about 72 metal atoms, made self-consistent at the one k-point (¼, ¼, ¼). Each run begins with a rough one in PBEsol, which in a charged cell gives a BRMIX warning, as it starts from neutral atoms. Every run is a single point at a structure that r²SCAN relaxed in our DFT code, in a cell that a learned potential had quenched. A defect's structure is a minimum from a search about one site. It needn't be the lowest there, nor its charge the stable one. The cell has one defect for about 100 O, and a uniform background cancels any charge. Its O are matched to the perfect film's by the least movement, which also names any vacant site, and a distance from the defect is from the nearest of that site and its H. r²SCAN and LAK are meta-GGAs, and HSE06 is a screened hybrid. A shift is a core electron's binding energy, as XPS sees it, less its element's mean in the perfect cell. An initial-state shift has no hole, and is that of the depth of r²SCAN's 1s level, for the metals too. A shift with the hole comes from the cost in total energy of taking an electron from one atom's O 1s, In 3d, Ga 2p or Zn 2p shell and out of the cell, while the valence electrons relax, without spin, and the atoms and the other core electrons are held. That cost less the 1s level's depth is set against its mean over eight O, or two atoms of that metal, drawn at random from the perfect cell, and the difference is added to the initial-state shift. A defect's cell is aligned with the perfect one on the levels of the half of the atoms that lie furthest from the defect. The atoms described are any hydroxyl's O, the nearest metal to any H on metal and, where electrons are trapped, the nearby metal or pair of metals whose spheres gain most s electrons in r²SCAN. Beside an H, those must also match the metals that hold the electrons in our DFT code. If that leaves no O or no metal, the most changed one is added, which is that within 4 Å whose 1s level the defect moves most, up or down. In, Ga and Zn count as bonded to O within 2.65, 2.35 and 2.5 Å, and to H within 2.45, 2.2 and 2.25, and H to O within 1.3. An initial-state shift can have the wrong sign beside a defect: in our first 450 or so defects, r²SCAN's hole added 0.4 to 1.0 eV at a hydroxyl, and took 0.3 to 1.0 eV from a metal with trapped electrons, 0.2 ± 0.1 from a hydride's metal and 0.1 ± 0.2 from an O beside a vacancy. Beside a charged defect that was alone, with no free carriers, the shifts would be roughly 0.2 eV higher for each positive charge and lower for each negative one, which can be 100% of them, and that isn't added. The few drawn atoms leave the zero of the shifts with a hole unsure by about 0.04 eV, or 8% of a shift of 0.5 eV. In five defects' cells, a cutoff of 600 eV or four k-points moved r²SCAN's shifts by at most 0.01 eV, or 2% of their mean size. Between gases, such shifts were within about 5% of those of PySCF with all electrons, though each metal had only two or three gases. No larger cell was tried, and no second code has repeated a film. Against hydroxyls' measured O 1s shifts in eight crystalline hydroxides and oxyhydroxides, r²SCAN's were 14% (0.16 eV) off on average, mostly too small, which passes our bar of 25%. LAK's and HSE06's were 12% off. In amorphous InGaZnO₄, ZnGa₂O₄ and ZnAl₂O₄, seven separations of O 1s from a metal's line, less the same in that metal's own oxide, were 92% (0.23 eV) off in r²SCAN, which misses that bar, though the sources themselves scatter by 0.1 to 0.3 eV. The shifts of metal–metal bonds in GaSe and InSe had the right sign and were 33% too small, but are too few for a test. No shift at a vacancy or a hydride was checked. Sites with no such form, which can be most of them, give no value. Two sites that lead to one form count once, and a quantity is over those that have it in all its methods. The methods share their atoms, so they can agree on a difference that is only the sample's scatter."], "members": [{"member": "In:Ga:Zn = 3:1:1, cooled at 10 K/ps", "note": "Over 11 values, with a standard error of about 0.05. In 4, the form leaves a lasting rearrangement of the film. In 11, the form is of a sort that usually isn't the lowest at this charge. In 1, the form lies over another that a wider search found at its site.", "LAK": 0.07, "HSE06": 0.08}, {"member": "In:Ga:Zn = 3:1:2, cooled at 10 K/ps", "note": "Over 13 values, with a standard error of about 0.06. In 13, the form is of a sort that usually isn't the lowest at this charge. In 4, the form leaves a lasting rearrangement of the film. In 1, the form relaxes to another structure in HSE06.", "r²SCAN": 0.05, "LAK": 0.04, "HSE06": 0.03}]}]}